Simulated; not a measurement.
{"formula": "KYCdCl6", "space_group": "P-31c", "property": "effective masses", "method": {"name": "r²SCAN+rVV10 without spin–orbit coupling or phonons, as the bare bands' conductivity masses, averaged over each edge's carriers at 300 K", "program": "The DFT code and BoltzTraP2 26.3.1", "known_error": "We have no test on bands as narrow as its holes', whose masses depend strongly on the functional, and whose real carriers often hop as small polarons, while in our tests the electrons' masses of 12 semiconductors were 8% off HSE06's."}, "notes": ["A carrier's mass is the harmonic mean over directions.", "The distance to the next band is the least at one k-point, among the states within 0.1 eV of the edge.", "Spin–orbit coupling splits a degenerate valence top, and can make the holes' density-of-states mass lighter.", "The remaining notes are on the crystal's structure and ground state.", "The gap of a halide in r²SCAN+rVV10 is typically 25 to 35% too narrow, by our tests."], "caution": "Some of these results are doubtful; see the notes after them.", "values": {"electron_mass_mₑ": 1.1, "electron_masses_by_direction_mₑ": {"in the ab plane": 0.82, "along c": 5.9}, "electron_density_of_states_mass_mₑ": 1.3, "effective_density_of_conduction_states_at_300_K_per_cm3": 3.6e+19, "conduction_bottom_at": "Γ", "distance_to_the_next_conduction_band_eV": 0.0, "hole_mass_mₑ": 11, "hole_masses_by_direction_mₑ": {"in the ab plane": 8.6, "along c": 21}, "hole_density_of_states_mass_mₑ": 21, "effective_density_of_valence_states_at_300_K_per_cm3": 2.4e+21, "valence_top_at": "Γ", "distance_to_the_next_valence_band_eV": 0.0}, "structure": {"cell": {"a": 6.84, "c": 13.135}, "sites": [["K", "2b", 0, 0, 0], ["Y", "2c", "1/3", "2/3", 0.25], ["Cd", "2d", "2/3", "1/3", 0.25], ["Cl", "12i", -0.0011, 0.3687, 0.1354]], "relaxed_in": "r²SCAN+rVV10", "starting_structure": "a calculated one from the Alexandria database"}, "ground_state": {"method": "r²SCAN+rVV10", "program": "dft", "energy_above_hull_meV_per_atom": 24, "magnetic_order": "none"}, "notes_on_the_results": {"notes": ["Two bands meet at the valence top, to within 5 meV.", "A check of the slopes at some points suggests that the interpolation makes the holes about 10% too light."]}, "run_times": {"this_property": ["r²SCAN+rVV10 single point with band energies, 4 runs (18 atoms, 32 k-points): from 9 s (bands at 24 k-points) to 38 s (bands at 320 k-points) on 16 vCPUs (AMD EPYC), summing to 94 s.", "r²SCAN+rVV10 single point with band energies, 2 runs (18 atoms, 32 k-points): 11 s (bands at 1 k-point) and 22 s (bands at 9 k-points) on 4 vCPUs.", "BoltzTraP2, band interpolation and Boltzmann transport (18 atoms, 16 bands, 98 irreducible k-points): 5 s on 4 vCPUs (Intel Xeon).", "Together these used 28 vCPU-minutes."]}}